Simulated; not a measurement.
{"formula": "NaLiHfO3", "space_group": "C2/c", "property": "Bader charges", "method": {"name": "r²SCAN, with Bader's analysis of the density", "program": "our DFT code", "known_error": "In our tests on over 100 crystals, our DFT code's and VASP's mean charges of an element differed by 0.01 e in the median, and by about 0.3 e at most, in perchlorates, where our DFT code's match a calculation with all the electrons."}, "notes": ["A Bader charge is not an oxidation state: in a salt it's usually smaller, and in an alloy it also counts how the atoms share the space.", "Our own script averages the atoms' charges, and gives any maximum of the density on a bond between two like atoms of a non-metal or metalloid to those atoms.", "The values leave out spin–orbit coupling.", "The remaining notes are on the crystal's structure and ground state.", "The gap in r²SCAN is typically 20 to 30% too narrow, by our tests."], "structure": {"cell": {"a": 5.786, "b": 9.263, "c": 5.565, "beta": 116.14}, "sites": [["Na", "4e", 0, 0.2416, 0.25], ["Li", "4e", 0, 0.9244, 0.25], ["Hf", "4e", 0, 0.5892, 0.25], ["O", "4c", 0.25, 0.25, 0], ["O", "8f", 0.2182, 0.4368, 0.5348]], "relaxed_in": "r²SCAN", "starting_structure": "a calculated one, made by putting other elements into a structure from the Materials Project or the Crystallography Open Database and relaxing it with the learned potential PET-OMat"}, "values": {"mean_charges_e": {"Na": 0.86, "Li": 0.9, "Hf": 2.66, "O": -1.47}, "mean_basin_volumes_Å3": {"Na": 7.3, "Li": 3.3, "Hf": 10.1, "O": 15.4}}, "ground_state": {"method": "r²SCAN", "program": "our DFT code", "energy_above_hull_meV_per_atom": 22, "magnetic_order": "none"}, "run_times": {"this_property": ["Our DFT code, r²SCAN single point with Bader charges (12 atoms, 294 k-points): 37 s on 4 vCPUs (Intel Xeon)."]}}